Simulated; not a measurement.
{"formula": "KZrVF7", "space_group": "Pnna", "property": "band gap and magnetic moments under pressure", "method": {"name": "r²SCAN+U (U = 1 eV on V), from cells of slightly less and more volume with the shape and atoms relaxed, at 0 K", "program": "dft", "known_error": "In our tests of r²SCAN on nine mostly stiff crystals without moments, the gap's dE/d ln V was on average 1.0 eV from the measured one and its dE/dP 7 meV per GPa, though a soft crystal's error per GPa can be many times that, and those tests say nothing of a magnet's slopes."}, "notes": ["The remaining notes are on the crystal's structure and ground state.", "In our tests on five chlorides and bromides, the gap in r²SCAN with a U was up to 1.5 eV too narrow. We have tested no fluoride, whose gap may be several eV too narrow.", "r²SCAN+U can choose the wrong magnetic order, or give one to a crystal that really has none."], "caution": "The crystal's structure or ground state is in some doubt; see the notes after the results.", "structure": {"cell": {"a": 11.156, "b": 7.847, "c": 6.413}, "sites": [["K", "4c", 0.25, 0, 0.2291], ["Zr", "4d", 0.594, 0.25, 0.25], ["V", "4d", 0.9028, 0.25, 0.25], ["F", "4d", 0.4149, 0.25, 0.25], ["F", "8e", 0.0444, 0.1846, 0.446], ["F", "8e", 0.1042, 0.0035, 0.8478], ["F", "8e", 0.251, 0.2049, 0.5689]], "relaxed_in": "r²SCAN+U (U = 1 eV on V)", "starting_structure": "a measured one from the Crystallography Open Database"}, "values": {"gap_slope_with_pressure_meV_per_GPa": -42.2, "gap_slope_with_log_volume_eV": 1.66, "least_direct_gap_slope_with_log_volume_eV": 1.69, "log_moment_slope_with_log_volume": 0.0, "hydrostatic_bulk_modulus_GPa": 39.3}, "ground_state": {"method": "r²SCAN+U", "program": "dft", "energy_above_hull_meV_per_atom": 7, "band_gap_eV": 2.34, "magnetic_order": "ferromagnetic", "kind_of_order_is_decided_in_this_method": false}, "notes_on_the_results": {"notes": ["With 2% less and more volume (steps of 0.02 in ln V), and the shape and atoms relaxed, in the same magnetic order, the pressure changes by +0.85 and −0.72 GPa, which is a bulk modulus of 39.3 GPa. Each 1% of volume changes a by 0.11%, b by 0.40% and c by 0.49%.", "The r²SCAN+U gap changes by −32 meV when squeezed and by +35 meV when stretched, so dE/d ln V is 1.66 eV and dE/dP is −42.2 meV per GPa.", "The least direct gap changes by −31 meV when squeezed and by +36 meV when stretched, so its dE/d ln V is 1.69 eV and its dE/dP is −42.9 meV per GPa.", "The integral of the spin density's size, which is 0.31 μB per atom, changes by −0.01% when squeezed and by 0.00% when stretched, so d ln m/d ln V is 0.00. The net moment doesn't change.", "The remaining notes are on the crystal's structure and ground state.", "The magnetic order is undecided, since the lowest states are too close to rank with confidence."]}, "run_times": {"this_property": ["r²SCAN+U relaxation in a fixed cell, 6 runs (40 atoms, 72 k-points, spin-polarised): from 40 s (3 steps) to 3.5 min (5 steps) on 16 vCPUs, summing to 12 min.", "r²SCAN+U single point with band energies, 3 runs (40 atoms, 72 k-points, spin-polarised): from 59 s (bands at 34 k-points) to 86 s (bands at 35 k-points) on 16 vCPUs, summing to 3.7 min.", "Together these used 4.3 vCPU-hours."]}}